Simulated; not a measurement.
{"formula": "Cu5ZnP", "space_group": "P4/mmm", "property": "optical response and colour of a metal", "method": {"name": "r²SCAN", "program": "dft", "known_error": "In our tests on 21 metals, its reflectance near 633 nm missed the measured one by 4 percentage points in the median, but by 19 to 28 in copper, TiN and AuAl₂, and in an earlier test by 38 in VN."}, "notes": ["The spectrum is that of independent particles, without local fields or spin–orbit coupling. The free electrons' damping isn't calculated, but taken as 0.1 eV. The transitions between bands are smeared by 0.1 eV, and their lifetimes, which would smooth peaks and dips, are left out.", "A reflectance is a flat surface's at normal incidence, and the colour is that of its mirror reflection in daylight. They and ε are means over polarisations. The film is free-standing and has that mean ε, and the sunlight is AM1.5G. The sphere is far smaller than the wavelength, and a value for a range is a mean over photon energy.", "r²SCAN puts the filled d bands of Cu too high, so any transitions from them begin too low, in a true metal by some tenths of an eV.", "The lowest plasmon is taken as the first energy at which ε₁ rises through zero with an ε₂ under 2, or under 5 if that zero is sharp. The strongest peak of energy loss can lie far higher. Over 8 eV ε₁ often grazes zero, so the plasmon can be many eV wide, and another zero could have counted. Its energy hasn't been tested against measurement."], "structure": {"cell": {"a": 3.783, "c": 6.147}, "sites": [["Cu", "1a", 0, 0, 0], ["Cu", "4i", 0, 0.5, 0.281], ["Zn", "1c", 0.5, 0.5, 0], ["P", "1b", 0, 0, 0.5]], "relaxed_in": "r²SCAN", "starting_structure": "a calculated one from the Alexandria database"}, "values": {"unscreened_plasma_energy_of_free_electrons_eV": 6.66, "least_unscreened_plasma_energy_over_polarisations_eV": 6.59, "polarisation_of_plasmon_and_onset": "none, as they are those of the mean ε", "lowest_plasmon_eV": 15.34, "interband_onset_eV": null, "reflectance_percent": {"450 nm": 44, "550 nm": 54, "633 nm": 68, "650 nm": 70}, "permittivity_at_633_nm": {"ε1": -10, "ε2": 11}, "interband_ε2": {"0.5 eV": 39, "0.75 eV": 37, "1 eV": 25, "1.25 eV": 20, "1.5 eV": 18, "2 eV": 9.7, "3 eV": 9.7, "5 eV": 6.5}, "plasmonic_quality_−ε1/ε2_at_633_nm": 0.94, "colour_CIELAB": {"L*": 79, "a*": 8, "b*": 12, "C*": 15}, "sunlight_absorbed_by_an_opaque_piece_percent": 32, "daylight_through_a_10_nm_film_percent": 40, "width_of_hyperbolic_range_eV": 0.0, "absorption_of_a_small_sphere_in_water_um2_per_um3": {"400 to 700 nm": 24, "700 to 1350 nm": 4.2}, "mean_interband_ε2_from_800_to_2500_nm": 27}, "ground_state": {"method": "r²SCAN", "program": "dft", "energy_above_hull_meV_per_atom": 41, "magnetic_order": "none"}, "notes_on_the_results": {"notes": ["The free electrons' plasma energy is 6.66 eV (6.6 across c and 6.8 along c). The mean ε₁ first rises through zero at 3.31 eV, but with an ε₂ of 9.4 that is too damped to count as a plasmon. The lowest zero that is sharp, or has little loss, is the plasmon at 15.34 eV.", "Up to 8 eV, the mean ε₂ of the transitions between bands has a local peak of 11 at 3.7 eV. It is already over 1 at 0.3 eV, the lowest energy that is looked at, so no onset is given. A clear window, in which it stays under 1 just above the plasmon, is looked for only where the plasmon lies under 5 eV.", "Between 0.5 and 5 eV, a small sphere of it in water absorbs with its most prominent peak at 2.28 eV, where its cross-section for each volume is 30 μm² per μm³ and ε is −2.9 + 6.7i for the polarisation that absorbs most. By 5 eV that cross-section has risen further, to 80. The sphere's plasmon needs ε₁ near −3.5 and a small ε₂.", "From 2.54 eV to 3.77 eV, ε₁ is negative for one polarisation and positive for another. But to count as hyperbolic it has to be larger in size than ε₂ in both, and no such range is 0.05 eV wide. Within that stretch it comes nearest at 3.44 eV, where ε is 2.6 + 11i across c and −3.0 + 7.9i along c."]}, "run_times": {"this_property": ["r²SCAN single point with independent-particle optics (7 atoms, 640 k-points, 320-point k-mesh for the optics, 87 bands, k·p interpolation between the k-points): 43 s on 4 vCPUs (AMD EPYC)."]}}